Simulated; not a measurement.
{"formula": "RbBaScSi3O9", "space_group": "P2_1/c", "property": "point defect", "of": {"defect": "Rb vacancy"}, "method": {"name": "r²SCAN supercell at one k-point, searched from several starting structures in PBEsol, corrected for its size, and set against HSE06's band edges", "program": "VASP 6.6.1, with our DFT code for the band edges and the permittivity, and pydefect 0.10.1 for the correction", "known_error": "This sort of defect wasn't checked systematically, but donors' levels deeper than 0.1 eV were 0.4 eV from measured ones on average, and anion vacancies' 0.6 eV, and localised holes were up to 0.8 eV too deep; formation energies were 0.5 eV off for Schottky and Frenkel pairs, nearly all in halides, and a like calculation of neutral oxygen vacancies was 0.8 eV off."}, "notes": ["Charges from +1 to −1 were calculated, in a supercell of 120 atoms whose images lie 12.4 Å apart. There, at one mean-value k-point, away from Γ, VASP relaxed five defect structures with PBEsol, and then, with r²SCAN, the best at each charge that the defect held. A relaxation stops, often at its first step in the second functional, once it is predicted to gain under 4 meV more in the first or 8 meV in the second, and that gain is counted. One that runs out of steps may have up to 50 meV left. The size correction (after Kumagai and Oba) uses a static permittivity of 8.5 to 10.1 by axis.", "The remaining notes are on the crystal's structure and ground state.", "The gap in r²SCAN is typically 20 to 30% too narrow, by our tests."], "caution": "Some of these results are doubtful; see the notes after them.", "structure": {"cell": {"a": 6.97, "b": 10.226, "c": 13.758, "beta": 120.36}, "sites": [["Rb", "4e", 0.1648, 0.0537, 0.4207], ["Ba", "4e", 0.1711, 0.0588, 0.9122], ["Sc", "4e", 0.4777, 0.5039, 0.7343], ["Si", "4e", 0.1155, 0.2482, 0.6229], ["Si", "4e", 0.2503, 0.7465, 0.816], ["Si", "4e", 0.3698, 0.7357, 0.058], ["O", "4e", 0.0092, 0.2478, 0.2067], ["O", "4e", 0.0998, 0.7149, 0.0048], ["O", "4e", 0.1939, 0.1072, 0.1107], ["O", "4e", 0.2408, 0.6297, 0.7364], ["O", "4e", 0.2793, 0.1275, 0.6536], ["O", "4e", 0.3014, 0.6069, 0.295], ["O", "4e", 0.4097, 0.706, 0.9498], ["O", "4e", 0.44, 0.6132, 0.5899], ["O", "4e", 0.4945, 0.1252, 0.352]], "relaxed_in": "r²SCAN", "starting_structure": "a measured one from the Crystallography Open Database"}, "values": {"host_band_gap_eV": 6.5, "stable_charges": [0, -1], "further_charges_may_be_stable": true, "transition_levels": [{"charges": "0/-1", "above_valence_band_eV": 1.55, "below_conduction_band_eV": 4.95, "kind": "hole localised at the defect"}], "formation_energy_with_fermi_level_at_valence_band_top_eV": {"0": 1.73, "-1": 3.28}, "formation_energy_with_fermi_level_in_mid_gap_eV": 0.03, "growth_for_these_energies": {"favours_the_defect": "most", "chemical_potentials_from_elements_at_0_K_eV": {"Rb": -2.91}, "in_equilibrium_with": ["O₂ gas at 1000 K and 1 bar", "solid BaSi₂O₅ from the Materials Project", "solid BaSc₂Si₃O₁₀ from the Materials Project", "solid SiO₂ from the Materials Project"]}, "opposite_growth": {"chemical_potentials_from_elements_at_0_K_eV": {"Rb": -0.66}, "in_equilibrium_with": ["elemental Si", "solid RbBaScSi₂O₇ from our own calculations", "solid Rb₂Si₂O₅ (structure by analogy)"], "adds_to_formation_energy_eV": 2.25}, "unpaired_electrons": {"0": 1, "-1": 0}, "capture_of_a_carrier": {"charge_before": 0, "captures": "electron", "zero_phonon_line_eV": 4.95, "relaxation_energy_eV": 1.37, "mean_phonon_energy_meV": 76, "huang_rhys_factor": 18.0, "classical_barrier_to_nonradiative_capture_eV": 2.33, "emission_peak_if_radiative_eV": 3.57, "emission_width_at_300_K_eV": 0.8}}, "ground_state": {"method": "r²SCAN", "program": "our DFT code", "energy_above_hull_meV_per_atom": 0, "magnetic_order": "none"}, "notes_on_the_results": {"notes": ["Aligned by the mean electrostatic potential, HSE06's valence-band top lies 0.80 eV below r²SCAN's, and its conduction-band bottom 0.24 eV above r²SCAN's, whose gap is 5.46 eV with the supercell's settings. Unless it is said below, a deep level stays put while those edges move, so its depth changes by that edge's shift.", "At the level (0/−1) the hole is localised on a single O (one with 1 Rb, 1 Sc and 1 Si neighbours). Its energy is taken from the orbital that it empties, in the distorted cell with that orbital filled, since r²SCAN would spread it out, and moves with the valence-band top from r²SCAN to HSE06. It isn't known whether the defect can turn positive, since no starting structure put a second hole into the first one's distortion.", "At a charge of −1, its 12 nearest O (at first 2.98 to 3.49 Å away) move about 0.05 Å outwards, and its 5 nearest Si (at first 3.41 to 3.62 Å away) move by under 0.05 Å on average. At a charge of 0 the defect has the localised hole. 80% of its orbital is on one O. The O's bond to Si, of 1.58 Å, lengthens by 0.07 Å, its bond to Sc, of 2.04 Å, lengthens by 0.23 Å, and its bond to Rb, of 2.95 Å, lengthens by 0.11 Å.", "At a charge of 0 the defect can capture an electron from the conduction-band bottom, which frees 4.95 eV. The atoms then move, by 3.2 amu^½ Å in mass-weighted distance, and give 1.37 eV to phonons, so the emission peaks at 3.57 eV. Of that relaxation, 0.37 eV is the correction for the cell's size, mostly for the ions' polarisation beyond it. The motion and its forces are only those within the cell. By the forces that set off that motion, the phonons' mean energy is 76 meV, and so the Huang–Rhys factor is 18. That makes the band 0.76 eV wide at half its height in the cold, and 0.80 eV at 300 K. The two states' parabolas cross 2.3 eV up, which is the classical barrier to capture without light. Any error in HSE06's gap passes into these energies. Stiff modes rule the phonons' mean energy, so the Huang–Rhys factor is a lower bound. The electron is taken from its band's edge, though by this method it first traps itself in this crystal, by 0.37 eV, which would lower the zero-phonon line by as much. In our tests in GaN, this method's emission peaks were 0.15 to 0.9 eV too low.", "By this method a hole also traps itself in the perfect crystal, by 1.05 eV, so no more than the rest of its depth binds it to the defect.", "O₂ is taken as no richer than at 1000 K and 1 bar, and all else is at 0 K. With the Fermi level less than 3.22 eV below the conduction-band bottom its energy is below zero, so it would form until it had pushed the Fermi level back.", "HSE06 often makes so wide a gap too narrow, by a few tenths of an eV or, in the widest, by over 2 eV, so levels may lie further from one edge or both than is given, and one just inside the true gap may be missed. The edges' error also passes into the formation energies of charged states, and of those with a shallow or localised carrier."]}, "run_times": {"this_property": ["Our DFT code, r²SCAN single point (60 atoms, 12 k-points): 15 s on 16 vCPUs (Intel Xeon).", "Our DFT code, HSE06 single point with band energies (60 atoms, 8 k-points, bands at 1 k-point): 5.2 min on 32 vCPUs (Intel Xeon).", "Our DFT code, r²SCAN single point with band energies (60 atoms, 36 k-points, bands at 4 k-points): 16 s on 16 vCPUs (AMD EPYC).", "Our DFT code, r²SCAN DFPT Γ-point phonons, permittivity and Born charges with their ground state (60 atoms, 12 k-points, further k-points of its own for the field's response): 4.9 min on 16 vCPUs (Intel Xeon).", "pydefect, finite-size charge corrections, 13 runs: 2 s each on 4 vCPUs (Intel Xeon), summing to 26 s.", "Its runs, timed or not, include those on the perfect crystal, and any on an element, but not those behind its hull of competing phases."]}}